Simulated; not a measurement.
{"formula": "La2MnN3", "space_group": "P1", "property": "Bader charges", "method": {"name": "r²SCAN, with Bader's analysis of the density", "program": "our DFT code", "known_error": "In our tests on over 100 crystals, our DFT code's and VASP's mean charges of an element differed by 0.01 e in the median, and by about 0.3 e at most, in perchlorates, where our DFT code's match a calculation with all the electrons."}, "notes": ["Sites are numbered by element in the order of the structure's list, and are given only where an element's atoms differ by 0.05 e or more.", "A Bader charge is not an oxidation state: in a salt it's usually smaller, and in an alloy it also counts how the atoms share the space.", "Our own script averages the atoms' charges, and gives any maximum of the density on a bond between two like atoms of a non-metal or metalloid to those atoms.", "Electrons between the atoms, as in an electride, count as an atom's unless the density has a maximum there.", "The remaining notes are on the crystal's structure and ground state.", "r²SCAN can give a metal moments that are too large, or that the real one lacks, and can choose the wrong order."], "caution": "The crystal's structure or ground state is in some doubt; see the notes after the results.", "values": {"mean_charges_e": {"La": 1.81, "Mn": 1.27, "N": -1.63}, "charges_of_unlike_sites_e": {"Mn1": 1.41, "Mn2": 1.12, "Mn3": 1.21, "Mn4": 1.37, "N1": -1.63, "N2": -1.46, "N3": -1.71, "N4": -1.62, "N5": -1.71, "N6": -1.48, "N7": -1.64, "N8": -1.7, "N9": -1.63, "N10": -1.65, "N11": -1.67, "N12": -1.67}, "mean_basin_volumes_Å3": {"La": 19.2, "Mn": 9.8, "N": 14.5}}, "structure": {"cell": {"a": 5.51, "b": 6.171, "c": 12.059, "alpha": 88.31, "beta": 86.34, "gamma": 63.71}, "sites": [["La", "1a", 0, 0, 0], ["La", "1a", 0.0623, 0.8098, 0.3008], ["La", "1a", 0.1856, 0.6155, 0.7128], ["La", "1a", 0.3832, 0.1917, 0.226], ["La", "1a", 0.484, 0.9992, 0.7918], ["La", "1a", 0.6062, 0.8147, 0.4956], ["La", "1a", 0.68, 0.6153, 0.0796], ["La", "1a", 0.9131, 0.1953, 0.5685], ["Mn", "1a", 0.302, 0.3992, 0.981], ["Mn", "1a", 0.3356, 0.41, 0.475], ["Mn", "1a", 0.7536, 0.4052, 0.3179], ["Mn", "1a", 0.7784, 0.3985, 0.8127], ["N", "1a", 0.0297, 0.4157, 0.3971], ["N", "1a", 0.0353, 0.4075, 0.8997], ["N", "1a", 0.1741, 0.7652, 0.5192], ["N", "1a", 0.175, 0.6008, 0.1058], ["N", "1a", 0.3822, 0.2104, 0.6165], ["N", "1a", 0.4509, 0.5723, 0.8973], ["N", "1a", 0.5032, 0.0676, 0.0135], ["N", "1a", 0.5615, 0.757, 0.2723], ["N", "1a", 0.6671, 0.1655, 0.3951], ["N", "1a", 0.707, 0.6065, 0.687], ["N", "1a", 0.8755, 0.2167, 0.1789], ["N", "1a", 0.916, 0.0597, 0.7835]], "relaxed_in": "r²SCAN", "starting_structure": "a calculated one from the Alexandria database"}, "ground_state": {"method": "r²SCAN", "program": "our DFT code", "energy_above_hull_meV_per_atom": 9, "magnetic_order": "ferrimagnetic"}, "notes_on_the_results": {"notes": ["The remaining notes are on the crystal's structure and ground state.", "The crystal's relaxation began in space group C2/c with 24 atoms in the primitive cell, and didn't keep that symmetry.", "The crystal lies 9 meV per atom above another structure of this formula, one built by analogy with a form of Ce₂MnN₃, in space group Immm.", "Against the structure on which the magnetic orders were first compared, the lowest one's relaxation shifts atoms by up to 0.20 Å."]}, "run_times": {"this_property": ["Our DFT code, r²SCAN single point with Bader charges (24 atoms, 240 k-points, spin-polarised): 4.1 min on 16 vCPUs (AMD EPYC)."]}}